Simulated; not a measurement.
{"formula": "BaCuScTe2S", "space_group": "Cmcm", "property": "refractive index and optical absorption", "method": {"name": "r²SCAN+rVV10 by independent particles, moved to HSE06's gap, without excitons, local fields, phonons or spin–orbit coupling", "program": "dft", "known_error": "In our tests on 54 crystals with direct gaps over 1.2 eV, it missed the refractive index measured below the gap by 3% on average, while Abbe numbers were about a quarter too high, and absorption near the edge was often only half the measured."}, "notes": ["If p, d or f levels of Te form a band edge, spin–orbit coupling mixes them, which can brighten a weak or forbidden transition, though not one that parity forbids, and can shrink the spread between polarisations.", "The onsets share the error of HSE06's gap. In our tests on 80 compounds of Cu or Ag, HSE06 missed the measured gap by 0.35 eV on average, and was usually too narrow.", "Coordinates of k are in the reciprocal axes of the conventional cell.", "The remaining notes are on the crystal's structure and ground state.", "r²SCAN+rVV10 puts Cu's and Ag's filled d levels too high, so such a compound's gap is typically 0.6 to 1.1 eV too narrow, and can close.", "With spin–orbit coupling a gap in r²SCAN+rVV10 is usually too narrow, so it needn't be nearer the real one than the gap without."], "caution": "Some of these results are doubtful; see the notes after them.", "values": {"refractive_index_at_long_wavelengths": 2.91, "electronic_permittivity": 8.5, "refractive_index_at_589_nm": 3.35, "refractive_index_at_589_nm_by_polarisation": {"along a": 3.43, "along b": 3.27, "along c": 3.34}, "birefringence_at_long_wavelengths": 0.136, "birefringence_at_589_nm": 0.161, "abbe_number": null, "onset_of_direct_absorption_at_1_per_μm_eV": 1.51, "onset_above_band_gap_eV": 0.49, "onset_of_direct_absorption_at_10_per_μm_eV": 2.4, "direct_absorption_at_589_nm_per_μm": 5.7, "efficiency_of_an_ideal_solar_cell_0.5_μm_thick_by_direct_absorption_percent": 18.4}, "structure": {"cell": {"a": 4.144, "b": 14.528, "c": 10.348}, "sites": [["Ba", "4c", 0, 0.2747, 0.25], ["Cu", "4c", 0, 0.5209, 0.25], ["Sc", "4a", 0, 0, 0], ["Te", "8f", 0, 0.3647, 0.5562], ["S", "4c", 0, 0.9433, 0.25]], "relaxed_in": "r²SCAN+rVV10", "starting_structure": "a calculated one from the Open Quantum Materials Database"}, "ground_state": {"method": "r²SCAN+rVV10", "program": "dft", "energy_above_hull_meV_per_atom": 24, "magnetic_order": "none"}, "notes_on_the_results": {"notes": ["Every transition is moved up by 0.58 eV, which makes the least direct gap 1.50 eV, as in HSE06. The band gap in HSE06 is 1.02 eV, and without phonons nothing is absorbed between the two.", "The transition across r²SCAN+rVV10's least direct gap, at the zone-boundary point k = (0, 1, 0), is weak: its Kane energy 2|p|²/m is 0.22 eV, as a mean over polarisations (0.65 along a, 0.00 along b and 0.00 along c). The first transition at that point whose mean Kane energy is 1 eV or more lies 1.22 eV higher.", "Some polarisation reaches 1 per μm at 1.50 eV, and at 2.25 eV all of them do, a spread of 0.75 eV. By axis, it is first reached at 1.50 eV along a, 1.73 eV along b and 2.25 eV along c.", "Up to 9 eV, the mean ε₂, smoothed, has peaks of 10 at 3.2 eV and 9.5 at 5.5 eV.", "Light of 589 nm lies above the direct gap, so the index there is the real part of a complex one, which we haven't tested and which can change fast with the wavelength. The mean index rises by 0.2771 from 656 to 486 nm, for an Abbe number of 8.5, which doesn't count, since the crystal absorbs at or near those wavelengths.", "Sunlight (AM1.5G) offers 47.0 mA/cm² above the band gap of 1.02 eV, of which a film 500 nm thick on a mirror, with no reflection at its front, absorbs 27.9 by direct transitions. With only the radiative loss of a perfect absorber with that gap, a film's efficiency would be 18.4%. With so indirect a gap a real film also absorbs with a phonon's help, as silicon does, and could be far more efficient.", "Spin–orbit coupling, which is left out, narrows the least direct gap by 0.11 eV, and may move the onsets by as much."]}, "run_times": {"this_property": ["HSE06 single point with band energies (12 atoms, 81 k-points, bands at 5 k-points): 51 s on 16 vCPUs (AMD EPYC).", "r²SCAN+rVV10 single point with independent-particle optics, 2 runs (12 atoms, 120 k-points): 46 s (1 k-point for the optics, 39 empty bands) and 21 min (77 empty bands) on 4 vCPUs (AMD EPYC).", "Together these used 1.7 vCPU-hours."]}}